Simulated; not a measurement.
{"formula": "LaC", "space_group": "C2/m", "property": "Bader charges", "method": {"name": "r²SCAN+rVV10, with Bader's analysis of the density", "program": "our DFT code", "known_error": "In our tests on over 100 crystals, our DFT code's and VASP's mean charges of an element differed by 0.01 e in the median, and by about 0.3 e at most, in perchlorates, where our DFT code's match a calculation with all the electrons."}, "notes": ["A Bader charge is not an oxidation state: in a salt it's usually smaller, and in an alloy it also counts how the atoms share the space.", "Our own script averages the atoms' charges, and gives any maximum of the density on a bond between two like atoms of a non-metal or metalloid to those atoms.", "Electrons between the atoms, as in an electride, count as an atom's unless the density has a maximum there."], "structure": {"cell": {"a": 7.834, "b": 3.771, "c": 6.733, "beta": 94.7}, "sites": [["La", "4i", 0.1303, 0, 0.2828], ["C", "4i", 0.4207, 0, 0.4532]], "relaxed_in": "r²SCAN+rVV10", "starting_structure": "a calculated one from the Alexandria database"}, "values": {"mean_charges_e": {"La": 1.19, "C": -1.19}, "mean_basin_volumes_Å3": {"La": 33.7, "C": 15.9}}, "ground_state": {"method": "r²SCAN+rVV10", "program": "our DFT code", "energy_above_hull_meV_per_atom": 7, "magnetic_order": "none"}, "run_times": {"this_property": ["Our DFT code, r²SCAN+rVV10 single point with Bader charges (4 atoms, 2,160 k-points): 13 s on 16 vCPUs (AMD EPYC)."]}}